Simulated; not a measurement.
{"formula": "Cs3Ag2PdBr9", "space_group": "P-3m1", "property": "orbital make-up of the electronic states", "method": {"name": "r²SCAN+rVV10, with Löwdin's projections of the states", "program": "our DFT code", "known_error": "In our tests on 61 crystals, our DFT code and VASP agreed within 0.05 eV on a centre and 1 point on a share nine times in ten, but another choice of orbitals often changes a share by 10 to 60% of itself, and typically moves a centre by 0.1 eV, or by 0.3 for an early metal's d and 0.7 for a metal's p."}, "notes": ["Our DFT code projects the states on free atoms' orbitals, made orthogonal by Löwdin's method, and our own script averages over energy, so counts and shares are approximate.", "A shell's centre is the mean energy of the middle 80% of its filled states, over all its element's atoms, and its marks are the means around their 10% and 90% points. Its count includes its share of the bonds, so a formally empty shell has one too.", "Energies are from the Fermi level, and states are counted down to −12 eV, or −17 for Cs 5p and Br 4p. A shell may have gaps between its marks, so its centre is a mean and needn't be a level. Weight in a distant band can pull a mark far out, and the centre too.", "Densities of states are of both spins, and are converged to about 5%, except beside narrow peaks and in dips. Those at the Fermi level are averaged over about 0.1 eV, so beside a steep edge they take in its tail.", "The empty d shell of Cs isn't projected on, though those of Ca, Sr and Ba are. So the other atoms' figures take in part of that weight, and can read up to about a fifth higher than they would beside one of those three.", "The rest of the states lies in shells that aren't named, such as most elements' outer s, or in no orbital, as between the atoms. Most metals' empty p shells aren't projected on, so their neighbours' counts and shares take in part of that weight.", "These states are calculated without spin–orbit coupling, which would split Br 4p and Cs 5p."], "caution": "The crystal's structure or ground state is in some doubt; see the notes after the results.", "values": {"filled_shells": {"Cs 5p": {"electrons_per_atom": 6.0, "centre_eV": -7.11, "lower_mark_eV": -7.2, "upper_mark_eV": -6.8}, "Ag 4d": {"electrons_per_atom": 9.7, "centre_eV": -3.46, "lower_mark_eV": -4.6, "upper_mark_eV": -1.6}, "Pd 4d": {"electrons_per_atom": 8.7, "centre_eV": -3.06, "lower_mark_eV": -4.8, "upper_mark_eV": -1.2}, "Br 4p": {"electrons_per_atom": 5.5, "centre_eV": -2.15, "lower_mark_eV": -4.5, "upper_mark_eV": -0.9}}, "states_at_the_fermi_level_per_eV_per_atom": 0.24, "mean_states_per_eV_per_atom_in_ranges_from_the_fermi_level": {"−1.5 to 0 eV": 1.03, "−0.3 to 0 eV": 0.32, "0 to 0.3 eV": 0.17, "0 to 1.5 eV": 0.18}, "shares_at_the_fermi_level_percent": {"Br 4p": 64, "Ag 4d": 17, "Pd 4d": 14, "the rest": 5}, "states_at_the_fermi_level_per_eV_per_atom_of_its_element": {"Ag 4d": 0.3, "Pd 4d": 0.5, "Br 4p": 0.25}}, "structure": {"cell": {"a": 7.558, "c": 9.212}, "sites": [["Cs", "1a", 0, 0, 0], ["Cs", "2d", "1/3", "2/3", 0.3276], ["Ag", "2d", "1/3", "2/3", 0.8289], ["Pd", "1b", 0, 0, 0.5], ["Br", "3e", 0.5, 0, 0], ["Br", "6i", 0.1604, 0.8396, 0.6594]], "relaxed_in": "r²SCAN+rVV10", "starting_structure": "a calculated one from the Alexandria database"}, "ground_state": {"method": "r²SCAN+rVV10", "program": "our DFT code", "energy_above_hull_meV_per_atom": 9, "magnetic_order": "none"}, "notes_on_the_results": {"notes": ["Within 1.5 eV of the Fermi level the density of states, per eV and atom and averaged over about 0.1 eV, is highest (2.59) at −1.40 eV. It stays above half of that from −1.98 to −0.98 eV, which reaches beyond those 1.5 eV. Within 1.5 eV of the Fermi level it is lowest (0.000) at the upper end of that range.", "The remaining notes are on the crystal's structure and ground state.", "In our runs, under 1% of the halogen-rich crystals that began from a measured structure were metals without moments. So the real crystal may distort, split its valences or take moments, and have a gap, though HSE06 seldom opened one in such a metal's own structure."]}, "run_times": {"this_property": ["Our DFT code, r²SCAN+rVV10 single point with density of states (15 atoms, 144 k-points, 700-point k-mesh for the density of states): 40 s on 16 vCPUs (Intel Xeon)."]}}